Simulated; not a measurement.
{"step": "TiCp(NH)Cl3* → TiCpCl3* + NH*", "abbreviations": {"Cp": "cyclopentadienyl, C5H5"}, "face": "TiN(100)", "about": "Part of a network of reactions for the thermal atomic layer deposition of TiN on itself. The slab was cut from the crystal at rev-vdW-DF2's lattice (a = 4.230 Å), and is 6.4 Å thick, with its lowest 50% of atoms held and N and Ti outermost. In rev-vdW-DF2 it had the lowest surface energy of 6 endings with the film's own formula, of 6 low-index faces that aren't polar, each in its smallest cell. In rev-vdW-DF2's tests of this slab with Cl, CO and an adatom, a finer k-mesh than the energies' moved an energy of adsorption by up to 0.03 eV (1.4%), a wider cell (where the site was the same) by 0.010 eV (0.5%), and more held layers by 0.12 eV (6.2%), where the percentages are of those energies' mean size. Its low work function can bring the program's warning of density in the vacuum, but 7.5 Å more vacuum moved the energies of NH₃, NH₂ and Br by under 0.001 eV (0.1% of their binding). Vibrations are taken on a rigid slab, so by the reduced mass the stretch of a bond to one of its N, other than H's, can be a quarter or more too low.", "method": "Plane-wave PAW DFT in our DFT code. rev-vdW-DF2 made the structures and vibrations, from starts that learned potentials proposed, and r²SCAN+rVV10, optB88-vdW and RPBE are single points on those structures. optB88-vdW is close kin to rev-vdW-DF2, so their agreement shows little, and RPBE has no dispersion, so it binds large fragments too weakly. A star marks what is adsorbed. Each fragment is alone in its cell on a clean face, where a film that grows is crowded and rough. Energies are electronic, with no zero-point energy unless they say so. The slab is Ti60N60, with its lowest 60 atoms held, in a cell of 1.34 nm² by 25 Å, with a dipole correction. Its k-mesh is 2×2 shifted for structures and 2×2 shifted for energies, which are extrapolated from a Gaussian smearing of 0.2 eV. Each energy had a search for lower electronic states. rev-vdW-DF2's also tested for a magnet, and the other methods have spin only where it found one. Wavenumbers are with the slab held still, so by the reduced mass the stretch of a bond to one of its atoms is too low, by up to about half where that atom is much the lighter. Reactants and products are each at their lowest found, and apart, from runs that aren't among those timed here. For a metal complex that any cycle doses, a whole silane, H2, O2, O3 and N2O, that is only among the forms in which it lands from the gas. Atoms count as bonded within 1.22 times the sum of their covalent radii plus 0.1 Å, and hollows of different stacking aren't told apart.", "search": "The learned potential PET-MAD began 18 scans and 40 guesses with the bonds half made, and refined the lowest, which it also tried at 24 other places. Another learned potential climbed from 32 copies of the lowest tops. DFT tried 1 of the lowest paths, and a lower one may exist. Moves between sites and conformers are taken to be faster than the step. One calculator jumped between all these structures, which is the likely cause of any warning on its trajectory's energy.", "known_errors": ["Against 15 barriers of small molecules on Ru, Rh, Ir and NiAl, derived from measurements (three are those of functionals that match molecular beams, one of them RPBE), the mean absolute error was 0.41 eV (46% of the mean size) in rev-vdW-DF2, 0.50 (55%) in r²SCAN+rVV10, 0.35 (39%) in optB88-vdW and 0.16 (18%) in RPBE. On average rev-vdW-DF2 put the 7 from the gas 0.56 eV (77%) too low, the 5 splittings on the surface 0.29 eV (31%) too low and the 3 recombinations 0.28 eV (22%) too high. In rev-vdW-DF2, 29 differences between them of over 0.2 eV (0.87 on average) were 58% off, and 86% had the right sign. So rev-vdW-DF2 missed our pass mark (0.2 eV and 25%, with differences under 50% off and 85% right in sign). RPBE met it. Trends between faces are barely tested. No measured case had a halogen, a precursor or a large ligand, or was on Mo or a silicide.", "In all 26 whole reactions that were checked against tabulated enthalpies (of metal halides, carbonyls and RuO₄), all four methods put the way from the gaseous precursor to the film too far uphill, by a mean 1.6 to 1.9 eV a molecule (47% to 57% of the mean size). Their spread doesn't show this error, and how it's shared among the steps is unknown.", "A random 162 steps were searched again on PET-MAD alone, about three times as hard and from another seed. In rev-vdW-DF2 its top was over 0.1 eV lower (about 14% of a typical barrier) in 24, and that much higher in 11. Only 10 of the lower ones were converged saddles that lead to the products, and those were at most 0.5 eV lower.", "As a test of the program alone, VASP made r²SCAN+rVV10 single points on the same structures for 1099 steps of smaller fragments without spin. Its barriers differed from our DFT code's by a mean 0.004 eV (0.6% of their mean size), and by at most 0.03."], "outcome": "The top is a saddle that was converged on DFT's forces, with a negative curvature along its mode. DFT relaxations from its two sides gave the structures before and after it. Those could stop at 0.05 eV/Å, so either may be a shelf and no true minimum.", "top_above_the_reactants_eV": {"rev-vdW-DF2": 2.33, "r²SCAN+rVV10": 2.22, "optB88-vdW": 2.23, "RPBE": 1.71, "range": "0.62 eV, 29% of their mean size (0.11 eV without RPBE)"}, "reaction_energy_eV": {"rev-vdW-DF2": 1.73, "r²SCAN+rVV10": 1.55, "optB88-vdW": 1.64, "RPBE": 1.03, "range": "0.70 eV, 47% of their mean size (0.18 eV without RPBE)", "signs": "agree"}, "rates": {"about": "By transition-state theory, at kT/h over the highest in free energy of the top and the two sides, with no tunnelling, diffusion or count of equivalent paths. Where two fragments meet, a constant is per site, and is to be multiplied by both coverages. The adsorbate's atoms vibrate harmonically on a rigid slab, with imaginary modes and those under 50 cm⁻¹ raised to that, which understates the entropy of what is loosely bound.", "°C": [200, 300, 400], "forward": {"rev-vdW-DF2_zero_point_change_to_the_top_eV": -0.07, "rev-vdW-DF2_prefactor_over_the_top_at_300_°C_per_s": "1.0e+14", "log10_rate_constant_per_s": {"rev-vdW-DF2": [-10.1, -5.8, -2.8], "r²SCAN+rVV10": [-9.0, -4.9, -2.0], "optB88-vdW": [-9.1, -5.0, -2.1], "RPBE": [-3.6, -0.4, 1.8], "range": [6.5, 5.4, 4.6], "range_without_RPBE": [1.1, 0.9, 0.8]}}, "backward": {"rev-vdW-DF2_zero_point_change_to_the_top_eV": 0.0, "rev-vdW-DF2_prefactor_over_the_top_at_300_°C_per_s": "2.2e+12", "log10_rate_constant_per_s": {"rev-vdW-DF2": [6.0, 7.1, 7.9], "r²SCAN+rVV10": [5.2, 6.5, 7.4], "optB88-vdW": [6.0, 7.1, 7.9], "RPBE": [5.1, 6.4, 7.3], "range": [0.9, 0.7, 0.6], "range_without_RPBE": [0.8, 0.6, 0.5]}}}, "in_rev-vdW-DF2": {"apart": {"TiCp(NH)Cl3*": "Ti to 1 Ti; Cl to 1 Ti (×3); N to 1 Ti", "TiCpCl3*": "Cl to 1 Ti (×3)", "NH*": "N to 1 Ti"}, "along_the_path": {"before": {"eV_against_the_top_on_the_structures_mesh": -2.32, "parting_Ti1–N15_Å": 1.85, "bonded": "Ti to 1 Ti; Cl to 1 Ti (×3); N to 1 Ti"}, "top": {"eV_against_the_top_on_the_structures_mesh": 0.0, "parting_Ti1–N15_Å": 3.92, "bonded": "Cl to 1 Ti; N to 1 Ti"}, "after": {"eV_against_the_top_on_the_structures_mesh": -0.51, "parting_Ti1–N15_Å": 4.8, "bonded": "Cl to 1 Ti (×3); N to 1 Ti"}}, "at_the_top": {"bonds_to_the_slab_Å": {"Cl14–Ti(s)": [2.58], "N15–Ti(s)": [1.72]}, "own_bonds_Å": {"Ti1–C2": 2.39, "Ti1–C4": 2.34, "C2–C4": 1.42, "Ti1–C6": 2.31, "C4–C6": 1.42, "Ti1–C8": 2.32, "C6–C8": 1.42, "Ti1–C10": 2.38, "C2–C10": 1.41, "C8–C10": 1.42, "Ti1–Cl12": 2.35, "Ti1–Cl13": 2.33, "Ti1–Cl14": 2.39}, "bader_charge_e": -1.53, "bader_charges_e": {"Ti1": 1.69, "C2": -0.12, "C4": -0.14, "C6": -0.14, "C8": -0.15, "C10": -0.12, "Cl12": -0.69, "Cl13": -0.67, "Cl14": -0.67, "N15": -1.15}, "work_function_eV": {"clean": 3.18, "with_it": 3.57}, "d_band_centre_of_the_bonded_atoms_when_clean_eV": 0.79, "moment_of_the_cell_μB": 0.95, "largest_move_of_a_slab_atom_Å": 0.59, "wavenumbers_cm-1": "37i 39 48 54 62 73 86 98 113 126 148 159 173 192 246 249 258 306 349 377 464 466 591 595 773 788 796 802 824 829 879 895 1004 1012 1055 1058 1125 1252 1356 1362 1421 1434 3136 3138 3149 3155 3163 3463", "structure_Å": "Ti1 0.00 0.00 3.64; C2 -0.75 1.22 5.55; H3 -1.10 2.24 5.44; C4 0.61 0.82 5.74; H5 1.46 1.50 5.80; C6 0.66 -0.59 5.77; H7 1.55 -1.20 5.87; C8 -0.67 -1.07 5.58; H9 -0.97 -2.12 5.51; C10 -1.53 0.05 5.46; H11 -2.60 0.02 5.26; Cl12 1.51 -1.56 2.73; Cl13 0.68 2.02 2.69; Cl14 -1.88 -0.94 2.50; N15 -2.72 2.39 2.14; H16 -2.79 2.44 3.16; Ti(s) -1.85 -0.61 -0.06; Ti(s) -2.63 2.31 0.43"}}, "notes": ["TiCpCl3* is taken as it lands from the gas, with no full bond from its Ti to the slab. A form with one may be much lower, and may be the one in which it lands on another face.", "Whatever has over nine atoms other than H is in a wider cell than the rest. Each energy is taken against its own cell's clean slab."], "run_times": ["a search for a fragment's poses with the learned potential PET-MAD (136 atoms): 1,203 s on 16 vCPUs (Intel Xeon).", "a search for a step's saddles with the learned potential PET-MAD (136 atoms): 2,637 s on 16 vCPUs (AMD EPYC).", "rev-vdW-DF2 search for a saddle and its ends in our DFT code, with the learned potential PET-MAD choosing the steps, 2 runs (136 atoms): 354 to 1,525 s each on 16 vCPUs (AMD EPYC).", "rev-vdW-DF2 relaxation of a slab in our DFT code (120 atoms): 53 s on 16 vCPUs (AMD EPYC).", "rev-vdW-DF2 single point on a slab in our DFT code, with a search for lower electronic states, 3 runs (120 to 136 atoms): 85 to 949 s each on 16 vCPUs (AMD EPYC, Intel Xeon).", "r²SCAN+rVV10 single point on a slab in our DFT code, with a search for lower electronic states, 2 runs (120 to 136 atoms): 297 to 1,637 s each on 16 vCPUs (Intel Xeon).", "optB88-vdW single point on a slab in our DFT code, with a search for lower electronic states, 2 runs (120 to 136 atoms): 63 to 1,263 s each on 16 vCPUs (AMD EPYC, Intel Xeon).", "RPBE single point on a slab in our DFT code, with a search for lower electronic states, 2 runs (120 to 136 atoms): 45 to 429 s each on 16 vCPUs (AMD EPYC, Intel Xeon).", "searches for saddles and their ends with a learned potential, and not DFT (136 atoms): 37 s on one shared H100.", "rev-vdW-DF2 force constants of an adsorbate by finite differences in our DFT code, 3 runs (136 atoms): 1,334 to 3,451 s each on 16 vCPUs (AMD EPYC, Intel Xeon)."]}